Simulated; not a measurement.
{"subject": "Segregation of Zn in place of Ir to the Σ5 (310)[001] symmetric tilt boundary of IrAl (CsCl type)", "series": ["Guests in place of Ir at the Σ5 (310)[001] symmetric tilt boundary of IrAl (CsCl type), in which the guest changes", "Zn in place of Ir at the grain boundaries of IrAl (CsCl type), in which the boundary changes"], "method": "Plane-wave PAW r²SCAN, at a cutoff of 570 eV, with no spin–orbit coupling, zero-point energy or entropy. The periodic cell has 156 sites and one guest for every 0.85 nm² of the boundary, 9.0 Å from its images. Its size is fixed, and its second boundary, whose atoms are held, is 12.8 Å away. The learned potential PET-MAD proposed forms at the boundary from 31 starts. r²SCAN relaxed 4 of those forms, mostly the likeliest to be lowest. The perfect crystal, in a cell of 128 sites, was searched likewise. Throughout, the perfect crystal included, the guest replaces one Ir atom. It may prefer another sort of site, which isn't compared here. A guest beside a vacancy wasn't tried, and a large one may lie lower there. Relaxations ran to 0.015 eV/Å, looser than the program's default, on 4 k-points with a Gaussian smearing of 0.25 eV. Each energy is a single point on 26 k-points, at a smearing of 0.15 eV, with a search for lower electronic states, extrapolated to no smearing. In those the program solves a few k-points and interpolates to the rest, which isn't its default, and the search's trials take a coarser mesh. The other cells' meshes are about as dense. The other methods are such single points on r²SCAN's lowest structures, scaled to their own volume of IrAl: PBEsol (330 eV, lengths × 0.9984) and RPBE (330 eV, lengths × 1.0128). Neighbours are an element's atoms up to 1.25 times as far as its nearest. A segregation energy is a form's energy less that of the guest's lowest form in the perfect crystal, so a negative one means that the boundary binds it. Whether the guest would dissolve or precipitate isn't tested.", "known_errors": "In our tests on 6 cases in conducting compounds, twice the area moved the lowest segregation energy by 0.03 eV on average (3% of the mean size, and at most 0.05 eV), and the change in the work of separation by 0.02 eV on average (2% of the mean size, and at most 0.03 eV). Harder searches on other potentials found a form over 0.05 eV lower, in the bulk or at the boundary, in 1 of 20 random cases, and on the faces in 1 of 20. The wider cells were of NiAl, RuAl and TiN, the searches were in those, ZrN and TaN, and neither had a silicide or an antisite. Perfect IrAl is barely stable against vacancies, and in r²SCAN slightly unstable. ", "lab_check": "Too few measurements could be compared to pass or fail our segregation energies in conducting compounds. Against the only one, a loosely measured free energy in NiAl, r²SCAN bound the guest too strongly, by 438% of the measured size.", "clean_boundary": {"method": "r²SCAN", "crystal": "CsCl type", "sigma": 5, "disorientation_deg": 36.87, "energy_J_m2": 1.369, "excess_volume_A": 0.5, "work_of_separation_J_m2": 3.67, "roomiest_hole_radius_A": 2.25, "roomiest_hole_radius_in_the_bulk_A": 1.67, "repeat_in_coincidence_cells": 1, "found_by": "A search of 1,011 trials on interatomic potentials, ranked by the learned PET-MAD, varied the grains' slide, the boundary's number of atoms and its repeat, at the crystal's composition. r²SCAN relaxed the lowest candidates, and this is the lowest of those that ended soundly, or the simplest that ties with it."}, "in_the_perfect_crystal": [{"form": "in place of Ir", "r²SCAN": {"site_without_the_guest": {"neighbours": "8 Al at a mean 2.59 Å and 6 Ir at a mean 2.99 Å", "Voronoi_volume_A3": 13.4}, "guest_to_neighbours_A": {"Al": [2.59, 2.59, 2.59, 2.59, 2.59, 2.59, 2.59, 2.59], "Ir": [2.98, 2.98, 2.98, 2.98, 2.98, 2.99]}, "guest_Voronoi_volume_A3": 13.4, "largest_move_of_the_host_A": 0.01, "guest_Bader_charge_e": -0.27}}], "at_the_boundary": [{"form": "in place of Ir, 1.3 Å from the plane", "such_places_per_nm2": 7.06, "r²SCAN": {"site_without_the_guest": {"neighbours": "6 Al at a mean 2.58 Å and 5 Ir at a mean 2.88 Å", "Voronoi_volume_A3": 14.6}, "guest_to_neighbours_A": {"Ir": [2.48, 2.84, 2.93, 2.93, 2.94], "Al": [2.58, 2.58, 2.65, 2.65, 2.72, 2.72]}, "guest_Voronoi_volume_A3": 15.0, "largest_move_of_the_host_A": 0.09, "guest_Bader_charge_e": -0.01, "segregation_energy_eV": -1.08}}, {"form": "in place of Ir, on the plane (the roomiest site)", "such_places_per_nm2": 3.53, "r²SCAN": {"site_without_the_guest": {"neighbours": "8 Al at a mean 2.67 Å and 6 Ir at a mean 3.16 Å", "Voronoi_volume_A3": 15.3}, "guest_off_that_site_A": 0.74, "guest_to_neighbours_A": {"Al": [2.62, 2.62, 2.62, 2.62, 3.17, 3.18, 3.18, 3.18], "Ir": [2.64, 2.64, 2.99, 2.99]}, "guest_Voronoi_volume_A3": 16.5, "largest_move_of_the_host_A": 0.14, "guest_Bader_charge_e": 0.11, "segregation_energy_eV": -0.69}}, {"form": "in place of Ir, 2.1 Å from the plane", "such_places_per_nm2": 7.06, "r²SCAN": {"site_without_the_guest": {"neighbours": "8 Al at a mean 2.62 Å and 5 Ir at a mean 2.99 Å", "Voronoi_volume_A3": 14.1}, "guest_to_neighbours_A": {"Al": [2.61, 2.62, 2.7, 2.7, 2.71, 2.71, 2.78, 2.79], "Ir": [2.68, 2.93, 2.93, 3.05, 3.19]}, "guest_Voronoi_volume_A3": 15.0, "largest_move_of_the_host_A": 0.15, "guest_Bader_charge_e": -0.09, "segregation_energy_eV": -0.23}}, {"form": "in place of Ir, 3.1 Å from the plane (the tightest site)", "such_places_per_nm2": 7.06, "r²SCAN": {"site_without_the_guest": {"neighbours": "8 Al at a mean 2.60 Å and 6 Ir at a mean 3.02 Å", "Voronoi_volume_A3": 13.6}, "guest_to_neighbours_A": {"Al": [2.51, 2.51, 2.6, 2.6, 2.66, 2.66, 2.7, 2.7], "Ir": [2.77, 2.86, 2.95, 2.96, 3.18, 3.39]}, "guest_Voronoi_volume_A3": 13.6, "largest_move_of_the_host_A": 0.08, "guest_Bader_charge_e": -0.28, "segregation_energy_eV": -0.1}}], "lowest_form": {"segregation_energy_eV": {"r²SCAN": -1.08, "PBEsol": -1.07, "RPBE": -1.05}, "agreement": "The methods agree on the sign. In r²SCAN, PBEsol and RPBE the boundary binds the guest. They span 0.03 eV, or 3% of the largest."}, "cohesion": {"method": "The cell is parted at the weakest cut that was found for the clean boundary (others may be as weak) by 13 Å of vacuum, with a dipole correction, and relaxed. The change in the work of separation is the guest's energy on the faces less that in its lowest form at the boundary (Rice and Wang's measure), so a positive one strengthens it and a negative one embrittles it. This is ideal brittle parting, with no plasticity, and it matters only as far as the guest gathers there. r²SCAN relaxed 3 of the potential's forms on the faces.", "lab_check": "Too few measurements could be compared to pass or fail our changes to cohesion in conducting compounds. r²SCAN had the right sign for 0 of 2 guests that mechanical tests find to strengthen NiAl's boundaries, or for 2 of 2 with the guest left where the cut finds it. No other compound was checked.", "with_the_guest_in_its_lowest_form_on_or_just_under_either_face": {"form": "0.8 Å beneath the outermost plane of a face that ends in Al, though open to the vacuum, with one Ir site left empty on the other face", "r²SCAN": {"site_without_the_guest": {"neighbours": "6 Al at a mean 2.53 Å and 4 Ir at a mean 2.98 Å"}, "guest_to_neighbours_A": {"Ir": [2.55, 2.55, 2.57, 2.57], "Al": [2.91, 2.92, 3.05]}, "largest_move_of_the_host_A": 0.12, "guest_Bader_charge_e": 0.43, "change_in_work_function_eV": -0.21, "segregation_energy_eV": -2.15}, "change_in_work_of_separation_eV_per_guest": {"r²SCAN": -1.07, "PBEsol": -1.04, "RPBE": -0.96}, "at_this_coverage": {"r²SCAN": {"J_m2": -0.2, "percent_of_the_clean_work": -5.5}}, "agreement": "The methods agree on the sign. In r²SCAN, PBEsol and RPBE it lowers the work of separation of the boundary. They span 0.11 eV, or 10% of the largest."}, "with_the_guest_left_where_that_cut_finds_it": "the same form"}, "structure": {"about": "The lowest form at the boundary, relaxed in r²SCAN, in Å, from the guest outwards. The boundary is normal to z.", "cell": [[8.981, 0.0, 0.0], [0.0, 9.467, 0.0], [0.0, 0.0, 25.613]], "atoms": "Zn 0.00 0.00 0.00; Ir 0.00 -0.01 2.48; Al 1.52 0.86 -1.90; Al -1.52 0.86 -1.90; Al 1.53 -2.03 -0.76; Al -1.53 -2.02 -0.76; Al -1.50 1.89 1.27; Al 1.50 1.89 1.27; Ir 0.00 2.70 -0.88; Ir 2.93 -0.06 -0.09; Ir -2.93 -0.06 -0.09; Ir 0.00 -1.06 -2.74; Ir 0.00 -3.10 1.21; Ir -2.98 -0.01 2.49; Ir 2.98 -0.01 2.49; Al 1.49 -1.95 3.16; Al -1.49 -1.95 3.16; Ir 2.99 2.74 -0.85; Ir -2.99 2.74 -0.85; Ir 0.00 1.76 -3.78; Ir 2.99 -1.09 -2.83; Ir -2.99 -1.09 -2.83; Ir 0.00 -3.84 -1.86; Ir 0.00 2.79 3.32; Ir -2.99 -3.05 1.21; Ir 2.99 -3.05 1.22; Al 1.49 0.86 4.30; Al -1.49 0.86 4.30; Al 1.50 3.65 -2.78; Al -1.50 3.65 -2.78; Al 1.49 4.64 -0.08; Al -1.49 4.64 -0.08; Al 4.49 0.81 -1.84; Al 1.49 -0.15 -4.69; Al -1.50 -0.15 -4.69; Al 4.49 -1.96 -0.73; Al -4.49 1.83 1.24; Al 1.49 -2.95 -3.76; Al -1.50 -2.95 -3.76; Ir 3.00 1.76 -3.78; Ir -3.00 1.76 -3.78; Ir 3.00 -3.87 -1.87; Ir -3.00 -3.87 -1.87; Ir -3.00 2.78 3.32; Ir 3.00 2.78 3.32; Ir 0.00 -1.07 5.26; Al 1.51 4.68 2.53; Al -1.51 4.68 2.53; Ir 0.00 -3.83 4.30; Al -4.49 -1.93 3.17; Ir 0.00 -2.04 -5.67; Ir 2.99 -1.06 5.26; Ir -2.99 -1.06 5.26; Al 4.49 0.85 4.30; Al 4.49 3.63 -2.77; Al 1.50 2.70 -5.67; Ir 0.00 1.78 6.21; Al -1.50 2.70 -5.67; Al 4.49 4.66 -0.07; Ir 2.99 -3.82 4.31; Ir -3.00 -3.82 4.31; Al 4.49 -0.15 -4.70; Al 1.50 3.67 5.22; Al -1.50 3.67 5.22; Ir 0.00 4.60 -4.68; Al 4.49 -2.95 -3.77; Ir 0.00 0.79 -6.59; Ir 2.99 -2.05 -5.68; Ir -2.99 -2.05 -5.68; Al 4.49 4.68 2.53; Al 1.50 -2.93 6.20; Al -1.50 -2.93 6.20; Ir 2.99 1.78 6.21; Ir -2.99 1.78 6.21; Ir 2.99 4.60 -4.69; Ir -3.00 4.60 -4.69; Ir 2.99 0.79 -6.60; Al 1.50 -0.13 7.13; Ir -3.00 0.79 -6.59; Al -1.50 -0.13 7.13; Al 4.49 2.70 -5.68; Al 4.49 3.67 5.23; Al 1.49 -1.09 -7.59; Al -1.50 -1.09 -7.59; Al 1.49 -3.96 -6.60; Al -1.50 -3.97 -6.60; Al 4.49 -2.92 6.20; Ir 0.00 3.64 -7.54; Ir 0.00 -2.03 8.12; Al 4.49 -0.13 7.13; Ir 0.00 4.62 7.13; Al 1.50 2.72 8.11; Al -1.50 2.72 8.11; Al 1.49 1.73 -8.50; Al -1.50 1.73 -8.50; Al 4.49 -1.09 -7.59; Ir 2.99 -2.03 8.12; Ir -2.99 -2.03 8.12; Ir 2.99 3.64 -7.54; Ir -3.00 3.64 -7.54; Al 4.49 -3.96 -6.60; Ir 2.99 4.62 7.13; Ir -2.99 4.62 7.13; Ir 0.00 -3.06 -8.50; Ir 0.00 0.80 9.03; Ir 0.00 -0.19 -9.49; Ir 2.99 -3.06 -8.50; Ir -3.00 -3.06 -8.50; Ir 2.99 0.80 9.03; Ir -3.00 0.80 9.03; Al 4.49 2.72 8.11; Al 4.49 1.73 -8.51; Ir 2.99 -0.19 -9.50; Ir -2.99 -0.19 -9.50; Al 1.50 -3.95 9.04; Al -1.50 -3.95 9.04; Al 1.50 -1.08 10.03; Al -1.50 -1.08 10.03; Al 1.49 -2.09 -10.29; Al -1.50 -2.09 -10.29; Ir 0.00 3.64 9.98; Ir 0.00 2.59 -10.30; Al 1.49 4.53 -9.63; Al -1.50 4.53 -9.63; Al 4.49 -3.95 9.04; Ir 2.99 3.65 9.97; Ir -3.00 3.65 9.97; Ir 2.99 2.59 -10.30; Ir -3.00 2.59 -10.30; Al 4.49 -1.08 10.03; Al 1.50 1.73 10.94; Al -1.50 1.73 10.94; Ir 0.00 -3.05 10.94; Al 4.49 -2.09 -10.29; Al 4.49 4.53 -9.63; Al 1.49 0.74 -11.59; Al -1.50 0.74 -11.59; Ir 2.99 -3.05 10.94; Ir -3.00 -3.05 10.94; Ir 0.00 -0.19 11.93; Al 4.49 1.73 10.94; Ir 0.00 -3.83 -11.59; Ir 2.99 -0.19 11.93; Ir -2.99 -0.19 11.93; Al 4.49 0.74 -11.59; Ir 2.99 -3.83 -11.59; Ir -3.00 -3.83 -11.59; Al 1.49 4.53 12.07; Al -1.50 4.53 12.07; Al 1.49 -2.09 12.72; Al -1.50 -2.09 12.72; Ir 0.00 2.59 12.73; Ir 2.99 2.59 12.73; Ir -3.00 2.59 12.73; Al 4.49 4.53 12.07; Al 4.49 -2.09 12.72"}, "run_times": ["relaxations with the learned potential PET-MAD, which propose the guest's sites, 3 runs (128 to 156 atoms): 38 to 120 s each on 16 vCPUs (AMD EPYC, Intel Xeon).", "r²SCAN relaxation, 8 runs (128 to 156 atoms): 124 to 870 s each on 8 vCPUs (AMD EPYC, Intel Xeon).", "r²SCAN single point, with a search for lower electronic states, in the DFT code, 3 runs (128 to 156 atoms): 34 to 68 s each on one H200.", "r²SCAN single point, with a search for lower electronic states, in the DFT code, 5 runs (128 to 156 atoms): 496 to 2,125 s each on 16 vCPUs (AMD EPYC, Intel Xeon).", "PBEsol stresses of the perfect crystal, for its lattice, in the DFT code (2 atoms): 8 s on 16 vCPUs (AMD EPYC).", "PBEsol single point, with a search for lower electronic states, in the DFT code, 4 runs (128 to 156 atoms): 132 to 848 s each on 16 vCPUs (AMD EPYC, Intel Xeon).", "PBEsol single point, with a search for lower electronic states, in the DFT code (128 atoms): 16 s on one H200.", "RPBE stresses of the perfect crystal, for its lattice, in the DFT code (2 atoms): 8 s on 16 vCPUs (AMD EPYC).", "RPBE single point, with a search for lower electronic states, in the DFT code, 4 runs (128 to 156 atoms): 69 to 323 s each on 16 vCPUs (AMD EPYC, Intel Xeon).", "RPBE single point, with a search for lower electronic states, in the DFT code, 2 runs (128 to 156 atoms): 29 s each on one H200.", "r²SCAN relaxation, 5 runs (156 atoms): 204 to 560 s each on 16 vCPUs (AMD EPYC, AMD EPYC 9755, Intel Xeon).", "r²SCAN single point, with a search for lower electronic states, in the DFT code, in which at least one calculation stopped for want of memory: 295 s on 16 vCPUs (Intel Xeon).", "r²SCAN single point, with a search for lower electronic states, in the DFT code (156 atoms): 571 s on 32 vCPUs (Intel Xeon).", "PBEsol single point, with a search for lower electronic states, in the DFT code (156 atoms): 28 s on one H100."]}